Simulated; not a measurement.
{"formula": "Mn3ZnCN", "space_group": "P-3m1", "property": "altermagnetism and spin splitting", "method": {"name": "r²SCAN", "program": "dft", "known_error": "Its classing of a given order agreed with a second analysis for all 137 antiferromagnets in our tests, so it is as sure as the calculated order and structure."}, "notes": ["The remaining notes are on the crystal's structure and ground state.", "r²SCAN can give a metal moments that are too large, or that the real one lacks, and can choose the wrong order.", "r²SCAN's large moments on Mn made several metals' volumes over 5% too large in our tests."], "caution": "The crystal's structure or ground state is in some doubt; see the notes after the results.", "structure": {"cell": {"a": 2.893, "c": 17.762}, "sites": [["Mn", "1a", 0, 0, 0], ["Mn", "1b", 0, 0, 0.5], ["Mn", "2d", "1/3", "2/3", 0.1284], ["Mn", "2d", "1/3", "2/3", 0.3665], ["Zn", "2c", 0, 0, 0.2464], ["C", "2d", "1/3", "2/3", 0.9296], ["N", "2d", "1/3", "2/3", 0.5688]], "relaxed_in": "r²SCAN", "starting_structure": "a calculated one from the Open Quantum Materials Database"}, "values": {"is_altermagnet": false, "largest_spin_moment_within_a_sphere_μB": 3.14}, "ground_state": {"method": "r²SCAN", "program": "dft", "energy_above_hull_meV_per_atom": 70, "magnetic_order": "antiferromagnetic"}, "notes_on_the_results": {"notes": ["In the calculated order, spins are opposed in 1/3 of the Mn1–Mn3 pairs at 2.83 Å and in 2/3 of the Mn1–Mn1 pairs at 2.89 Å. An element's sites are numbered as they come in the structure. The real crystal's pattern can be another.", "It isn't an altermagnet, since a translation takes one spin's atoms to the other's, which makes the two spins' bands the same at every k-point. None of the orders that were searched is one.", "The remaining notes are on the crystal's structure and ground state.", "In its magnetic order, a distortion strains the crystal by up to 2.2% and shifts atoms by up to 0.05 Å, which is averaged out in the structure that is given."]}}